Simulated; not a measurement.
{"formula": "ScZrRuIn", "space_group": "P4mm", "property": "relaxed structure and formation energy", "method": {"name": "r²SCAN", "program": "dft", "known_error": "On alloys and other crystals with few anions or none in our tests, it missed measured formation enthalpies by 0.05 eV per atom and volumes by 1.5% on average. Its competing phases and elements may have used any of our builds. Put on one zero, their energies agreed within 0.13 meV per atom in nine of ten, but about one magnetic run in fifty ended in another state."}, "notes": ["A learned potential took the relaxation's first steps, and DFT finished it. No distortion of lower symmetry was looked for, except any that an order of spins or orbitals brings, so the crystal may be unstable against one.", "The hull is built from a list of measured and predicted phases of these elements, in the same method. Most of those were relaxed by a learned potential and then loosely by DFT, which in a few left the potential's cell as it was.", "In our tests the cohesive energies of 22 transition metals missed by 0.4 eV per atom on average, and a compound carries its elements' errors in proportion.", "Our list of phases has no other structure of this formula, so none was compared."], "caution": "Some of these results are doubtful; see the notes after them.", "structure": {"cell": {"a": 3.247, "c": 7.401}, "sites": [["Sc", "1a", 0, 0, 0], ["Zr", "1a", 0, 0, 0.4282], ["Ru", "1b", 0.5, 0.5, 0.2084], ["In", "1b", 0.5, 0.5, 0.7172]], "relaxed_in": "r²SCAN", "before_relaxation": {"source": "a calculated one from the Alexandria database", "space_group": "P4mm", "cell": {"a": 3.258, "c": 7.44}, "sites": [["Sc", "1a", 0, 0, 0], ["Zr", "1a", 0, 0, 0.429], ["Ru", "1b", 0.5, 0.5, 0.2082], ["In", "1b", 0.5, 0.5, 0.7178]]}}, "values": {"formation_energy_eV_per_atom": -0.595, "energy_above_hull_meV_per_atom": 43, "cohesive_energy_eV_per_atom": 5.2, "band_gap_eV": 0.0, "states_at_fermi_level_per_eV_per_atom": 0.08, "unenhanced_sommerfeld_coefficient_mJ_per_K2_per_mol_of_atoms": 0.19, "density_g_per_cm3": 7.49, "volume_Å3_per_atom": 19.5, "magnetic_order": "none", "dimensions_of_bonding": 3, "is_polar": true, "nearest_neighbours_Å": {"Sc–Ru": 2.77, "Zr–Ru": 2.81, "Sc–In": 3.11}, "neighbours": {"Sc": "4 Ru at 2.77 Å, 4 In at 3.11 Å, 1 Zr at 3.17 Å and 4 Sc at 3.25 Å", "Zr": "4 Ru at 2.81 Å, 4 In at 3.14 Å, 1 Sc at 3.17 Å and 4 Zr at 3.25 Å", "Ru": "4 Sc at 2.77 Å, 4 Zr at 2.81 Å and 4 Ru at 3.25 Å", "In": "4 Sc at 3.11 Å, 4 Zr at 3.14 Å and 4 In at 3.25 Å"}, "shortest_distances_of_other_pairs_Å": {"Ru–In": 3.64}, "lowest_mixture_of_other_formulas": [{"formula": "ScIn", "space_group": "P4/mmm", "share_of_atoms": 0.5, "formation_energy_eV_per_atom": -0.556, "structure_is_from": "the Materials Project"}, {"formula": "ZrRu", "space_group": "Pm-3m", "share_of_atoms": 0.5, "formation_energy_eV_per_atom": -0.72, "structure_is_from": "the Materials Project"}], "energy_above_that_mixture_meV_per_atom": 43}, "notes_on_the_results": {"notes": ["The states at the Fermi level are averaged over about 0.1 eV. Its bands overlap so little that this average may be what gives it most of them, so they and the Sommerfeld coefficient are only rough.", "The formation energy is relative to hcp Sc (ferromagnetic in r²SCAN, unlike the real metal; the moments lower that metal by about 40 meV per Sc atom), ω-Zr (lower in r²SCAN than its usual form), hcp Ru and tetragonal In.", "No lower state came from starting with parallel or opposed spins.", "It has no gap, as the valence and conduction bands overlap, by at least 0.19 eV.", "Its bands, in r²SCAN, touch or overlap only slightly, and that functional can close a real gap."]}, "run_times": {"relaxation_and_ground_state": ["The learned potential PET-MAD, first guess at the structure, which DFT may not use (4 atoms): 14 s on 4 vCPUs (AMD EPYC).", "r²SCAN single point, 11 runs: from 6 s (4 atoms, 384 k-points, light settings) to 55 s (8 atoms, 256 k-points, spin-polarised, light settings) on 4 vCPUs (Intel Xeon), summing to 3.4 min.", "r²SCAN relaxation (4 atoms, 486 k-points, 6 steps): 28 s on 4 vCPUs (Intel Xeon).", "r²SCAN relaxation (4 atoms, 2,700 k-points, 5 steps): 31 s on 16 vCPUs (Intel Xeon).", "r²SCAN single point with band energies, 3 runs (4 atoms, 576 k-points): from 9 s (bands at 25 k-points) to 25 s (bands at 6 k-points) on 4 vCPUs (Intel Xeon), summing to 54 s.", "r²SCAN single point with band energies (4 atoms, 576 k-points, bands at 799 k-points): 23 s on 16 vCPUs (Intel Xeon).", "Together these used 35 vCPU-minutes."]}}